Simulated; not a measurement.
{"formula": "Bi2MnTe4", "space_group": "R-3m", "property": "the electronic and static permittivities, Born charges and optical vibrations at Γ", "method": {"name": "the dielectric response, starting from the crystal as relaxed in PBE+D3", "program": "our DFT code", "run_in": "PBE+D3", "as_run": ["Our DFT code calculated the response to a field and the vibrations at Γ by perturbation theory in PBE+D3, for the relaxed crystal, in its magnetic order and averaged over that order's domains. The k-mesh may be coarse for the vibrations. It wasn't refined further, since a small error in their forces would change the static permittivity by under 4%."], "by_quantity": ["birefringence: PBE+D3, of the electrons alone, at long wavelengths; in size", "refractive index: PBE+D3, of the electrons alone, at long wavelengths"], "in_general": "Perturbation theory gives the electronic permittivity and, except in most magnets, the Born charges. Where it can't take the ground state's functional, another stands in. Harmonic vibrations give the ions' part. Against measurements, r²SCAN's electronic permittivity was typically 5% off (HSE06's 2%), at worst 31% high or 66% low, and the top frequency 3%. Across 120 crystals, r²SCAN's static permittivity was typically 4% off below 20, and 21% above. Our DFT code gives the electrons' response and force constants. A repeat uses VASP. Our own scripts take slopes where runs give only forces or Berry phases, impose symmetry and sum rules, find the modes, and apply Gonze and Lee's formulas."}, "caution": "Some of these results are doubtful; see the notes after them.", "structure": {"cell": {"a": 4.277, "c": 40.335}, "sites": [["Bi", "6c", 0, 0, 0.4229], ["Mn", "3a", 0, 0, 0], ["Te", "6c", 0, 0, 0.1334], ["Te", "6c", 0, 0, 0.2967]], "relaxed_in": "PBE+D3", "starting_structure": "a measured one from the Crystallography Open Database"}, "values": {"electronic_permittivity": 31.44, "static_permittivity": 62.2, "refractive_index": 5.607, "birefringence": 0.081, "lowest_optical_vibration_at_Γ_in_cm⁻¹": 32, "highest_vibration_at_Γ_without_the_longitudinal_shift_in_cm⁻¹": 151, "highest_vibration_at_Γ_with_the_longitudinal_shift_in_cm⁻¹": 152}, "notes_on_the_results": {"notes": ["Our DFT code calculated the response to a field and the vibrations at Γ by perturbation theory in PBE+D3, for the relaxed crystal, in its magnetic order and averaged over that order's domains. The k-mesh may be coarse for the vibrations. It wasn't refined further, since a small error in their forces would change the static permittivity by under 4%.", "Electronic permittivity ε∞, with the ions held: 31.74 in the plane of a and b and 30.83 along c, with a mean of 31.44. Well below the gap and above the vibrations, the mean gives a refractive index of 5.607, and the birefringence is 0.081, with the lower index for a field along c. In PBE+D3, whose gaps are usually too narrow, the least direct gap is only 0.48 eV, and spin–orbit coupling is left out, so the index and the figures that follow from it may be far off.", "Born charges in e, as means over directions: Bi +5.49 (principal values +3.85, +6.30 and +6.30), Mn +3.97, Te1 −2.81 (principal values −3.57, −3.57 and −1.30), Te2 −4.66.", "Static permittivity, with the ions free and the cell held: 71.3 in the plane of a and b and 43.9 along c, with a mean of 62.2. Of the 30.7 that the ions add to the mean, 12.6 comes from the vibration at 57 cm⁻¹ (kinetic energy 57% Te, 31% Bi and 12% Mn), 11.3 from that at 97 cm⁻¹ (65% Te, 24% Bi and 11% Mn) and 2.60 from that at 130 cm⁻¹ (54% Mn, 34% Te and 13% Bi). The polar vibrations' mean frequency, weighted by what each adds and taken over inverse squares, is 74 cm⁻¹.", "Optical vibrations at Γ, without the longitudinal shift, in cm⁻¹: 32 (×2), 50, 57* (×2), 80 (×2), 83*, 97* (×2), 110 (×2), 117, 130*, 133* (×2), 149, 151*. Those marked * are infrared-active. The lowest one's kinetic energy is 69% Bi and 31% Te, and the highest one's 35% Mn, 34% Te and 31% Bi. With the field that a long polar wave brings, the highest frequency in any direction is 152 cm⁻¹, and that vibration's kinetic energy is 57% Mn, 26% Te and 17% Bi."], "on_the_method": {"caveats": ["In PBE+D3, whose gaps are usually too narrow, the least direct gap is only 0.48 eV, and spin–orbit coupling is left out, so the index and the figures that follow from it may be far off.", "D3's coefficients change steeply with this crystal's size, which may have given it a false cell, energy, modulus or magnetic order."]}}, "run_times": {"this_calculation": ["Our DFT code, PBE+D3 DFPT Γ-point phonons, permittivity and Born charges with their ground state (14 atoms, 96 k-points, 1,024-point k-mesh for the field's response in a reduced basis, spin-polarised): 35 min on 32 vCPUs (AMD EPYC).", "Our DFT code, PBE+D3 DFPT permittivity and Born charges with their ground state (14 atoms, 360 k-points, spin-polarised): 36 min on 32 vCPUs (AMD EPYC).", "Together these used 37 vCPU-hours."]}}